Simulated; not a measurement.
{"formula": "ZnGa2O4", "space_group": "Fd-3m", "property": "formation and cohesive energy", "units": {"formation energy": "eV per atom", "cohesive energy": "eV per atom"}, "notes": ["These energies are for 0 K, without zero-point motion, and without spin–orbit coupling unless their method names it.", "The starting structure is a calculated one from the Materials Project, with 14 atoms in the primitive cell.", "A method without structure_from relaxed the crystal itself. Its time sums all of its runs on this crystal, with any search of magnetic orders. A method with structure_from starts from that ground state, whose runs its time leaves out, and so does one with relaxed_again_from, which then relaxes the crystal by its own method. Runs on elements and free atoms, which many crystals share, are mostly left out too. Machines differ, so like runs' times can differ severalfold. K-points are counted before symmetry."], "calculated": {"the local density approximation": [{"method": "LDA", "program": "our DFT code", "notes": ["Its PAW files were made for PBE, and in tests two programs' LDA formation energies typically differed by 0.01 eV per atom, and by 0.02 in oxides."], "values": {"formation energy": -2.105}, "vCPU_hours": 0.021, "longest_run": "Our DFT code, LDA relaxation (14 atoms, 4×4×4 k-mesh, 5 steps): 6 s on 4 vCPUs (AMD EPYC)"}], "GGAs": [{"method": "BLYP", "program": "our DFT code", "values": {"formation energy": -1.764}, "vCPU_hours": 0.028, "longest_run": "Our DFT code, BLYP relaxation (14 atoms, 4×4×4 k-mesh, 8 steps): 9 s on 4 vCPUs (AMD EPYC)"}, {"method": "PBE", "program": "VASP 6.6.1", "values": {"formation energy": -1.746}}, {"method": "PBE", "program": "our DFT code", "values": {"formation energy": -1.753}, "vCPU_hours": 0.021, "longest_run": "Our DFT code, PBE relaxation (14 atoms, 4×4×4 k-mesh, 5 steps): 6 s on 4 vCPUs (Intel Xeon)"}, {"method": "PBEsol", "program": "our DFT code", "values": {"formation energy": -1.86}, "vCPU_hours": 0.022, "longest_run": "Our DFT code, PBEsol single point with band energies (14 atoms, 4×4×4 k-mesh, bands at 33 k-points): 5 s on 4 vCPUs (Intel Xeon)"}, {"method": "PBEsol", "program": "VASP 6.6.1", "values": {"formation energy": -1.855}}, {"method": "revPBE", "program": "our DFT code", "values": {"formation energy": -1.61}, "vCPU_hours": 0.028, "longest_run": "Our DFT code, revPBE relaxation (14 atoms, 4×4×4 k-mesh, 7 steps): 8 s on 4 vCPUs (AMD EPYC)"}, {"method": "RPBE", "program": "our DFT code", "values": {"formation energy": -1.597}, "vCPU_hours": 0.019, "longest_run": "Our DFT code, RPBE relaxation (14 atoms, 4×4×4 k-mesh, 5 steps): 5 s on 4 vCPUs (AMD EPYC)"}], "GGAs with dispersion forces": [{"method": "BEEF-vdW", "program": "VASP 6.6.1", "values": {"formation energy": -1.749}}, {"method": "optB86b-vdW", "program": "VASP 6.6.1", "values": {"formation energy": -1.919}}, {"method": "optB88-vdW", "program": "VASP 6.6.1", "values": {"formation energy": -1.958}}, {"method": "PBE+D3", "program": "our DFT code", "values": {"formation energy": -1.819}, "vCPU_hours": 0.034, "longest_run": "Our DFT code, PBE+D3 single point with band energies (14 atoms, 4×4×4 k-mesh, bands at 33 k-points): 13 s on 4 vCPUs (Intel Xeon)"}, {"method": "rev-vdW-DF2", "program": "VASP 6.6.1", "values": {"formation energy": -1.899}}, {"method": "revPBE+D3", "program": "our DFT code", "values": {"formation energy": -1.741}, "vCPU_hours": 0.024, "longest_run": "Our DFT code, revPBE+D3 relaxation (14 atoms, 4×4×4 k-mesh, 5 steps): 6 s on 4 vCPUs (AMD EPYC)"}, {"method": "rVV10", "program": "VASP 6.6.1", "values": {"formation energy": -1.892}}, {"method": "vdW-DF-cx", "program": "VASP 6.6.1", "values": {"formation energy": -1.883}}, {"method": "vdW-DF2", "program": "VASP 6.6.1", "values": {"formation energy": -1.875}}, {"method": "vdW-DF3-opt2", "program": "VASP 6.6.1", "values": {"formation energy": -1.931}}], "meta-GGAs": [{"method": "LAK", "program": "VASP 6.6.1", "values": {"formation energy": -2.07}}, {"method": "MS2", "program": "VASP 6.6.1", "values": {"formation energy": -1.816}}, {"method": "revTPSS", "program": "VASP 6.6.1", "notes": ["In our tests this functional took one or more elements, which it isn't run on, to energies that seem too low by over 0.1 eV per atom. A compound could do the same."], "values": {"formation energy": -1.802}}, {"method": "r²SCAN", "program": "our DFT code", "values": {"formation energy": -2.012, "cohesive energy": 4.66}, "vCPU_hours": 0.036, "longest_run": "Our DFT code, r²SCAN single point (14 atoms, 4×4×4 k-mesh, spin-polarised): 11 s on 4 vCPUs (Intel Xeon)"}, {"method": "r²SCAN", "program": "VASP 6.6.1", "values": {"formation energy": -1.998, "cohesive energy": 4.62}}, {"method": "r²SCAN", "program": "ABINIT 10.8.3", "notes": ["With this program's PAW files, the formation energies of some oxides, nitrides and fluorides lay 0.04 to 0.07 eV per atom from another program's in tests."], "values": {"formation energy": -1.994}}, {"method": "r²SCAN+D3", "program": "our DFT code", "values": {"formation energy": -2.045}, "vCPU_hours": 0.031, "longest_run": "Our DFT code, r²SCAN+D3 single point (14 atoms, 4×4×4 k-mesh, spin-polarised): 7 s on 4 vCPUs (AMD EPYC)"}, {"method": "r²SCAN+D4", "program": "our DFT code", "values": {"formation energy": -2.063}, "vCPU_hours": 0.039, "longest_run": "Our DFT code, r²SCAN+D4 relaxation (14 atoms, 4×4×4 k-mesh, 4 steps): 11 s on 4 vCPUs (Intel Xeon)"}, {"method": "r²SCAN+rVV10", "program": "our DFT code", "values": {"formation energy": -2.07, "cohesive energy": 4.8}, "vCPU_hours": 0.064, "longest_run": "Our DFT code, r²SCAN+rVV10 relaxation (14 atoms, 4×4×4 k-mesh, 4 steps): 20 s on 4 vCPUs (Intel Xeon)"}, {"method": "SCAN", "program": "VASP 6.6.1", "values": {"formation energy": -1.977}}], "hybrid functionals": [{"method": "B3LYP", "program": "our DFT code", "values": {"formation energy": -1.931}, "vCPU_hours": 0.63, "longest_run": "Our DFT code, B3LYP relaxation (14 atoms, 3×3×3 k-mesh, 5 steps): 2.0 min on 16 vCPUs (AMD EPYC)"}, {"method": "HSE06", "program": "our DFT code", "values": {"formation energy": -1.89}, "vCPU_hours": 0.65, "longest_run": "Our DFT code, HSE06 single point with band energies (14 atoms, 4×4×4 k-mesh, bands at 1 k-point): 77 s on 16 vCPUs (Intel Xeon)"}, {"method": "HSE06", "program": "VASP 6.6.1", "values": {"formation energy": -1.872}}, {"method": "HSE06+D3", "program": "our DFT code", "values": {"formation energy": -1.949}, "vCPU_hours": 0.26, "longest_run": "Our DFT code, HSE06+D3 relaxation (14 atoms, 3×3×3 k-mesh, 4 steps): 27 s on 16 vCPUs (Intel Xeon)"}, {"method": "HSEsol", "program": "our DFT code", "values": {"formation energy": -1.981}, "vCPU_hours": 0.29, "longest_run": "Our DFT code, HSEsol single point with band energies (14 atoms, 4×4×4 k-mesh, bands at 1 k-point): 33 s on 16 vCPUs (Intel Xeon)"}, {"method": "PBE0", "program": "our DFT code", "values": {"formation energy": -1.904}, "vCPU_hours": 0.7, "longest_run": "Our DFT code, PBE0 relaxation (14 atoms, 3×3×3 k-mesh, 4 steps): 2.0 min on 16 vCPUs (Intel Xeon)"}, {"method": "r²SCAN0", "program": "our DFT code", "values": {"formation energy": -2.082}, "vCPU_hours": 0.43, "longest_run": "Our DFT code, r²SCAN0 relaxation (14 atoms, 3×3×3 k-mesh, 4 steps): 69 s on 16 vCPUs (Intel Xeon)"}, {"method": "r²SCANh", "program": "our DFT code", "values": {"formation energy": -2.041}, "vCPU_hours": 0.4, "longest_run": "Our DFT code, r²SCANh relaxation (14 atoms, 3×3×3 k-mesh, 4 steps): 48 s on 16 vCPUs (Intel Xeon)"}]}, "without_a_value": [{"methods": ["AM05 in VASP"], "why": "It ran, and gave no value of this that we count. Its report says: Elemental O couldn't be calculated in AM05, so there is no formation energy."}, {"methods": ["r²SCAN-L in VASP"], "why": "Our set-up doesn't run it."}, {"methods": ["OFR2 in VASP"], "why": "Our set-up doesn't run it."}]}